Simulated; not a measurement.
{"formula": "K3GdBr3Cl3", "space_group": "R3", "property": "effective masses", "method": {"name": "r²SCAN+rVV10 without spin–orbit coupling or phonons, as the bare bands' conductivity masses, averaged over each edge's carriers at 300 K", "program": "The DFT code and BoltzTraP2 26.3.1"}, "notes": ["A carrier's mass is the harmonic mean over directions.", "The distance to the next band is the least at one k-point, among the states within 0.1 eV of the edge.", "A density-of-states mass is that of one band with both spins which would hold as many carriers.", "Spin–orbit coupling on its heavy atoms can change the masses markedly.", "The moments are held in their order, which a real crystal may have lost at 300 K. Another order, even of nearly the same energy, can halve or double a heavy mass.", "Values are capped at 50 mₑ. A heavier mass is only rough, and the interpolation's noise can make it far too light.", "Coordinates of k are in the reciprocal axes of the conventional cell.", "The remaining notes are on the crystal's structure and ground state.", "The gap of a halide in r²SCAN+rVV10 is typically 25 to 35% too narrow, by our tests.", "r²SCAN+rVV10 can choose the wrong magnetic order, or give one to a crystal that really has none."], "caution": "Some of these results are doubtful; see the notes after them.", "structure": {"cell": {"a": 7.838, "c": 19.457}, "sites": [["K", "3a", 0, 0, 0], ["K", "3a", 0, 0, 0.2301], ["K", "3a", 0, 0, 0.501], ["Gd", "3a", 0, 0, 0.7081], ["Br", "9b", 0.006, 0.396, 0.4531], ["Cl", "9b", 0.0731, 0.685, 0.2907]], "relaxed_in": "r²SCAN+rVV10", "starting_structure": "a calculated one, made by putting other elements into a structure from the Materials Project or the Crystallography Open Database and relaxing it with the learned potential PET-OMat"}, "values": {"electron_mass_mₑ": "over 50", "electron_masses_by_direction_mₑ": {"in the ab plane": "over 50", "along c": "over 50"}, "electron_density_of_states_mass_mₑ": 28, "effective_density_of_conduction_states_at_300_K_per_cm3": 3.7e+21, "conduction_bottom_at": "zone-boundary point k = (0.5, 0, 0.5)", "distance_to_the_next_conduction_band_of_its_spin_eV": 0.06, "distance_to_the_conduction_bottom_of_the_other_spin_eV": 1.23, "hole_mass_mₑ": 8.3, "hole_masses_by_direction_mₑ": {"in the ab plane": 5.9, "along c": 41}, "hole_density_of_states_mass_mₑ": 10, "effective_density_of_valence_states_at_300_K_per_cm3": 8.1e+20, "valence_top_at": "near k = (0, 0, 0.62)", "distance_to_the_next_valence_band_of_its_spin_eV": 0.0, "distance_to_the_valence_top_of_the_other_spin_eV": 0.05}, "ground_state": {"method": "r²SCAN+rVV10", "program": "dft", "energy_above_hull_meV_per_atom": 46, "magnetic_order": "ferromagnetic", "kind_of_order_is_decided_in_this_method": false}, "notes_on_the_results": {"notes": ["Electrons, whose edge lies at the zone-boundary point k = (0.5, 0, 0.5): 17000 mₑ in the ab plane and 9600 along c, with a harmonic mean of 13000. Their density-of-states mass, that of one band with both spins which would hold as many carriers as all their valleys do, is 28.1 mₑ. At the edge's own wavevector, the next band of its spin lies 0.06 eV higher. Among the states within 0.1 eV of the edge, that vertical distance is no smaller. The other spin's edge lies about 1.23 eV higher.", "HSE06 puts the conduction bottom at Γ, so the electrons' masses may differ from these.", "The conduction bottom is probably gadolinium's empty 4f level, as it chiefly was in 161 of the 162 similar crystals with such heavy electrons whose edges we analysed. The electrons' masses then depend strongly on where that level falls, and in one repeat a second code's was nearly three times as heavy.", "The remaining notes are on the crystal's structure and ground state.", "The magnetic order is undecided, since the lowest states are too close to rank with confidence. The spins lie 7.8 Å or more apart and hardly couple, so they would be paramagnetic at all but the lowest temperatures."], "on_the_method": {"known_error": "We have no test on magnets or on bands as narrow as its electrons' and holes', whose masses depend strongly on the functional, and whose real carriers often hop as small polarons."}}, "run_times": {"this_property": ["r²SCAN+rVV10 single point with band energies, 6 runs (10 atoms, 128 k-points, spin-polarised): from 14 s (bands at 2 k-points) to 83 s (bands at 320 k-points) on 16 vCPUs (Intel Xeon), summing to 4.4 min.", "BoltzTraP2, band interpolation and Boltzmann transport (10 atoms, 19 bands, 295 irreducible k-points): 10 s on 4 vCPUs (AMD EPYC).", "Together these used 71 vCPU-minutes."]}}